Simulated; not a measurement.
{"material": "amorphous Si₅₈Mg₂₁P₂₁ oxide", "family": "silicate glasses and oxynitrides", "design": {"base": "Si", "second": "P", "second_percent": 21, "third": "Mg", "third_percent": 21, "fourth": null, "fourth_percent": 0, "nitrogen": 0}, "nominal_atomic_percent": {"Mg": 7.25, "O": 65.46, "P": 7.25, "Si": 20.03}, "method": "One cell of this glass, which learned potentials quenched from the melt and DFT then relaxed. One cell's values scatter about the glass's. Springs kept the hot anions from pairing. So fast a quench leaves more disorder than a real glass has, and the composition may really crystallise or unmix. VASP then calculated the cells in r²SCAN+rVV10 at one k-point, without spin. A cell counts as relaxed if no force is over 0.15 eV/Å. A learned potential proposes how the ions follow a strain or a field, and directions in which it slides are pinned. That can leave one cell's modulus a fifth too high. The moduli are Voigt's averages, an upper bound. Neighbours are counted within 1.32 times the cation's usual distance to its three nearest anions, and their means are over the cations. The mean bond length averages each kind of bond's median. The formation energy is from the elements' crystals and molecules, whose runs had their own cutoff and k-meshes, with no correction. The electrons' responses are plain r²SCAN's. The spectrum is of independent electrons on a finer mesh, with the empty bands raised by HSE06's shift. Tauc's line is fitted where α is 30,000 to 200,000 per cm, and no gap is given where it ends well below the cells' lowest transitions. The index is at 633 nm, from ε∞ in a finite field, with that spectrum's dispersion.", "check_against_measurements": {"summary": "Against measurements on dense films and bulk glasses of oxides and oxynitrides, this method's mean error, and its root-mean-square error in a change, were: density 1% low and 5% (45 cases); Young's modulus 18% low and 21% (29 cases); index 1% high and 3% (34 cases); dielectric constant κ 3% low and 37% (76 cases); Tauc gap 13% low and 23% (31 cases, and 1 with no value). Over amorphous materials of all sorts, they were 1% high and 2% for 50 bond lengths, and 1% high and 13% for 53 coordination numbers. No formation energy or thermal conductivity was compared.", "properties": {"density": {"bar": "met", "least_change_taken_as_resolved": "12%"}, "Young's modulus": {"bar": "missed, with an error in a change of 21% (23% among films), against a bar of 11% and 64% for predicting no change", "least_change_taken_as_resolved": "26%"}, "refractive index": {"bar": "missed, with an error in a change of 4.1% among films, against a bar of 3.5% and 19% for predicting no change", "least_change_taken_as_resolved": "7%"}, "dielectric constant κ": {"bar": "missed, with an error in a change of 37% (45% among films), against a bar of 15% and 90% for predicting no change", "least_change_taken_as_resolved": "57%"}, "Tauc gap": {"bar": "missed, with an error in a change of 23%, against a bar of 9% and 39% for predicting no change", "least_change_taken_as_resolved": "26%"}, "mean bond length": {"bar": "missed, with an error in a change of 2.7% among films, against a bar of 2% and 22% for predicting no change", "least_change_taken_as_resolved": "4%"}, "mean coordination number": {"bar": "missed, with an error in a change of 13% (15% among films), against a bar of 10% and 69% for predicting no change", "least_change_taken_as_resolved": "17%"}}}, "atoms_in_the_cell": {"Mg": 8, "O": 65, "P": 6, "Si": 21}, "density_g_per_cm3": 2.517, "youngs_modulus_gpa": 69.954, "mean_coordination": 4.143, "mean_bond_length_angstrom": 1.713, "formation_energy_ev_per_atom": -2.849, "bulk_modulus_gpa": 37.916, "shear_modulus_gpa": 29.331, "failures": [], "structure_from_the_learned_potential": {"cubic_cell_side_angstrom": 10.983, "positions_angstrom": {"Mg": [[10.222, 5.951, 9.406], [8.747, 0.446, 10.016], [3.765, 3.829, 1.485], [7.274, 6.084, 7.764], [5.154, 3.865, 7.932], [0.632, 0.661, 1.388], [6.071, 2.549, 0.033], [5.347, 7.648, 5.028]], "O": [[8.3, 9.617, 7.795], [6.371, 7.994, 8.194], [1.412, 0.931, 10.648], [8.607, 6.129, 3.805], [5.881, 10.745, 7.923], [2.32, 3.862, 0.198], [0.17, 5.628, 0.282], [4.198, 10.898, 9.913], [9.625, 7.166, 1.888], [5.112, 5.803, 8.378], [4.049, 7.787, 6.395], [7.328, 10.279, 10.43], [2.738, 3.407, 7.616], [5.44, 4.378, 0.476], [1.585, 7.739, 5.525], [6.361, 6.662, 10.399], [9.088, 8.325, 5.74], [6.554, 9.143, 5.895], [4.98, 6.728, 1.615], [7.237, 4.103, 7.996], [1.112, 7.605, 1.683], [10.823, 8.872, 7.633], [3.503, 1.192, 3.691], [2.722, 9.228, 0.417], [7.891, 2.73, 0.924], [5.294, 2.194, 9.152], [1.62, 3.07, 3.382], [2.212, 7.812, 7.999], [1.141, 1.546, 8.189], [6.108, 1.1, 3.802], [5.131, 5.802, 4.031], [4.345, 8.265, 9.709], [9.706, 0.997, 0.883], [0.268, 5.302, 2.931], [10.3, 3.371, 4.587], [9.023, 5.128, 5.997], [8.224, 10.543, 4.485], [0.419, 4.35, 6.741], [4.792, 1.867, 1.426], [5.281, 9.524, 0.913], [8.617, 1.686, 3.091], [1.744, 10.241, 8.807], [10.244, 3.122, 1.977], [8.113, 2.063, 9.176], [3.92, 7.801, 3.555], [4.879, 3.381, 3.375], [9.067, 7.016, 8.167], [10.445, 0.081, 9.289], [7.349, 8.156, 3.652], [0.692, 8.147, 10.061], [4.964, 3.847, 6.024], [6.977, 6.396, 5.809], [7.597, 8.265, 1.22], [2.631, 5.786, 6.75], [3.109, 5.446, 2.567], [7.129, 4.244, 4.546], [7.329, 10.721, 1.993], [1.217, 5.183, 9.019], [1.849, 1.691, 5.653], [7.337, 5.819, 1.755], [2.588, 6.525, 10.814], [9.248, 2.823, 7.075], [0.962, 0.599, 3.236], [9.422, 4.242, 9.15], [3.667, 0.972, 7.497]], "P": [[2.607, 7.375, 6.504], [7.909, 5.517, 4.976], [0.896, 0.492, 9.312], [9.048, 2.147, 1.662], [8.485, 3.302, 8.421], [4.135, 6.478, 2.908]], "Si": [[7.891, 9.023, 4.908], [1.696, 5.168, 10.631], [8.056, 7.172, 2.382], [5.36, 7.139, 9.196], [6.702, 9.446, 7.536], [0.023, 6.407, 1.787], [2.389, 1.862, 7.159], [9.328, 8.405, 7.36], [1.955, 1.549, 4.009], [1.09, 8.772, 8.597], [7.529, 0.485, 3.365], [1.837, 7.898, 0.276], [1.766, 4.703, 7.536], [0.152, 3.734, 3.24], [4.848, 1.765, 3.017], [4.797, 0.742, 8.66], [6.911, 9.655, 0.839], [6.065, 5.818, 0.769], [10.039, 3.848, 6.09], [4.188, 9.519, 10.735], [5.441, 4.259, 4.613]]}}, "structure_relaxed_by_dft": {"cubic_cell_side_angstrom": 10.987, "positions_angstrom": {"Mg": [[10.192, 5.956, 9.449], [8.763, 0.481, 10.038], [3.78, 3.815, 1.469], [7.264, 6.099, 7.768], [5.168, 3.868, 7.942], [0.62, 0.648, 1.374], [6.079, 2.553, 0.02], [5.338, 7.655, 5.024]], "O": [[8.299, 9.605, 7.791], [6.36, 7.99, 8.182], [1.408, 0.941, 10.644], [8.581, 6.104, 3.788], [5.873, 10.744, 7.917], [2.331, 3.865, 0.193], [0.183, 5.642, 0.3], [4.204, 10.917, 9.919], [9.653, 7.188, 1.924], [5.091, 5.801, 8.377], [4.054, 7.778, 6.412], [7.354, 10.288, 10.42], [2.724, 3.418, 7.618], [5.441, 4.377, 0.459], [1.593, 7.799, 5.551], [6.349, 6.672, 10.386], [9.091, 8.307, 5.746], [6.558, 9.138, 5.887], [5.0, 6.714, 1.627], [7.241, 4.125, 8.015], [1.142, 7.606, 1.708], [10.824, 8.861, 7.656], [3.497, 1.178, 3.675], [2.738, 9.241, 0.433], [7.883, 2.737, 0.927], [5.299, 2.202, 9.143], [1.612, 3.053, 3.358], [2.219, 7.82, 8.014], [1.139, 1.54, 8.18], [6.107, 1.07, 3.797], [5.141, 5.787, 4.032], [4.342, 8.286, 9.705], [9.71, 1.024, 0.887], [0.284, 5.305, 2.949], [10.313, 3.361, 4.6], [9.026, 5.136, 5.983], [8.24, 10.534, 4.481], [0.399, 4.356, 6.767], [4.805, 1.866, 1.416], [5.305, 9.521, 0.903], [8.613, 1.687, 3.087], [1.743, 10.253, 8.812], [10.211, 3.16, 1.989], [8.109, 2.077, 9.185], [3.918, 7.776, 3.55], [4.889, 3.36, 3.38], [9.062, 7.003, 8.175], [10.448, 0.087, 9.294], [7.363, 8.147, 3.646], [0.704, 8.169, 10.089], [4.952, 3.837, 6.035], [6.976, 6.401, 5.807], [7.618, 8.263, 1.205], [2.594, 5.808, 6.744], [3.13, 5.424, 2.56], [7.126, 4.235, 4.571], [7.354, 10.716, 1.985], [1.215, 5.202, 9.032], [1.852, 1.706, 5.641], [7.371, 5.818, 1.707], [2.6, 6.533, 10.823], [9.228, 2.836, 7.084], [0.946, 0.582, 3.223], [9.429, 4.241, 9.164], [3.661, 0.977, 7.495]], "P": [[2.606, 7.393, 6.518], [7.904, 5.516, 4.978], [0.892, 0.497, 9.31], [9.04, 2.165, 1.665], [8.483, 3.314, 8.435], [4.148, 6.456, 2.91]], "Si": [[7.903, 9.014, 4.906], [1.7, 5.176, 10.64], [8.072, 7.168, 2.375], [5.339, 7.148, 9.185], [6.702, 9.446, 7.533], [0.04, 6.418, 1.812], [2.384, 1.872, 7.151], [9.332, 8.395, 7.368], [1.947, 1.533, 3.997], [1.095, 8.779, 8.613], [7.539, 0.474, 3.362], [1.852, 7.908, 0.294], [1.753, 4.718, 7.546], [0.148, 3.734, 3.246], [4.85, 1.746, 3.011], [4.797, 0.748, 8.655], [6.936, 9.656, 0.824], [6.073, 5.817, 0.752], [10.036, 3.85, 6.097], [4.197, 9.536, 10.739], [5.437, 4.244, 4.62]]}}, "run_times": ["melt and quench on the learned potential PET-MAD-S 1.6 (with VASP's single points, to correct its pressure), 6 runs (97 to 102 atoms): 3,593 to 5,179 s each on 4 vCPUs (AMD EPYC, Intel Xeon).", "r²SCAN+rVV10 relaxation in VASP, 6 runs (97 to 102 atoms): 226 to 1,052 s each on 16 vCPUs (AMD EPYC, Intel Xeon).", "r²SCAN response to a field in VASP, 4 runs (97 to 102 atoms): 725 to 3,517 s each on 16 vCPUs (AMD EPYC, Intel Xeon).", "r²SCAN response to a field in VASP (again, by damped steps, as the Born charges had missed their sum rule) (102 atoms): 2,320 s on 16 vCPUs (AMD EPYC).", "r²SCAN+rVV10 force constants in VASP, 4 runs (97 to 102 atoms): 515 to 701 s each on 16 vCPUs (AMD EPYC).", "r²SCAN+rVV10 elastic constants in VASP, 6 runs (97 to 102 atoms): 815 to 1,233 s each on 16 vCPUs (AMD EPYC, Intel Xeon).", "HSE06 levels in VASP, 4 runs (97 to 102 atoms): 97 to 170 s each on 16 vCPUs (AMD EPYC, Intel Xeon).", "r²SCAN optical spectrum in VASP, 4 runs (97 to 102 atoms): 367 to 594 s each on 16 vCPUs (AMD EPYC)."]}